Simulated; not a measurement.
{"formula": "NaCrSi2O6", "space_group": "C2/c", "property": "relaxed structure and formation energy", "method": {"name": "r²SCAN+U (U = 1 eV on Cr)", "program": "dft", "known_error": "On oxides and halides with a U in our tests, it missed measured formation enthalpies by 0.03 eV per atom and volumes by 1% on average. Its competing phases and elements may have used any of our builds. Put on one zero, their energies agreed within 0.13 meV per atom in nine of ten, but about one magnetic run in fifty ended in another state."}, "notes": ["A learned potential took the relaxation's first steps, and DFT finished it. No distortion of lower symmetry was looked for, except any that an order of spins or orbitals brings, so the crystal may be unstable against one.", "The hull is built from a list of measured and predicted phases of these elements, in the same method. Most of those were relaxed by a learned potential and then loosely by DFT, which in a few left the potential's cell as it was.", "The energies of the metals with a U, and of O₂, F₂ and Cl₂, each have a shift that is fitted to measured formation enthalpies.", "A label such as O1 counts that element's sites, in the structure's order.", "The formation energy is relative to bcc Na, Cr's fitted energy, diamond Si and O₂'s fitted energy.", "Our list of phases has no other structure of this formula, so none was compared.", "In our tests on oxides, the gap in r²SCAN with a U missed measured ones by 0.5 eV on average, and was about as often too wide as too narrow.", "r²SCAN+U can choose the wrong magnetic order, or give one to a crystal that really has none."], "caution": "Some of these results are doubtful; see the notes after them.", "structure": {"cell": {"a": 9.593, "b": 8.714, "c": 5.28, "beta": 107.68}, "sites": [["Na", "4e", 0, 0.2006, 0.25], ["Cr", "4e", 0, 0.5924, 0.25], ["Si", "8f", 0.2072, 0.0916, 0.7648], ["O", "8f", 0.114, 0.4201, 0.1375], ["O", "8f", 0.1393, 0.2589, 0.6944], ["O", "8f", 0.1467, 0.0097, 0.9899]], "relaxed_in": "r²SCAN+U (U = 1 eV on Cr)", "before_relaxation": {"source": "a measured one from the Crystallography Open Database", "space_group": "C2/c", "cell": {"a": 9.572, "b": 8.709, "c": 5.268, "beta": 107.5}, "sites": [["Na", "4e", 0, 0.2001, 0.25], ["Cr", "4e", 0, 0.5923, 0.25], ["Si", "8f", 0.2074, 0.0918, 0.7657], ["O", "8f", 0.1137, 0.4216, 0.1366], ["O", "8f", 0.1395, 0.2589, 0.6967], ["O", "8f", 0.1471, 0.0095, 0.9908]]}}, "values": {"formation_energy_eV_per_atom": -2.832, "energy_above_hull_meV_per_atom": 0, "band_gap_eV": 3.28, "gap_is_direct": false, "least_direct_gap_eV": 3.38, "density_g_per_cm3": 3.59, "volume_Å3_per_atom": 10.51, "magnetic_order": "ferromagnetic", "kind_of_order_is_decided_in_this_method": false, "net_moment_μB_per_formula_unit": 3.0, "dimensions_of_bonding": 3, "is_polar": false, "nearest_neighbours_Å": {"Si–O": 1.59, "Cr–O": 1.95, "Na–O": 2.37}, "neighbours": {"Na": "8 O (6 at 2.37 to 2.42 and 2 at 2.79 Å)", "Cr": "6 O (2 at 1.95, 2 at 2.01 and 2 at 2.05 Å) [CrO₆ octahedron, angles 81 to 97°]", "Si": "4 O (1 at 1.59, 2 at 1.64 and 1 at 1.65 Å) [SiO₄ tetrahedron, angles 106 to 116°]", "O1": "1 Si at 1.64 Å, 2 Cr at 2.01 and 2.05 Å and 1 Na at 2.37 Å", "O2": "1 Si at 1.59 Å, 1 Cr at 1.95 Å (Si–O–Cr 146°) and 1 Na at 2.38 Å", "O3": "2 Si at 1.64 and 1.65 Å (140° apart) and 2 Na at 2.42 and 2.79 Å"}, "shortest_distances_of_other_pairs_Å": {"Na–Si": 2.99, "Si–Si": 3.09, "Cr–Cr": 3.09, "Cr–Si": 3.18, "Na–Cr": 3.2}, "lowest_mixture_of_other_formulas": [{"formula": "Na2Si2O5", "space_group": "P2_1/c", "share_of_atoms": 0.45, "formation_energy_eV_per_atom": -2.81, "structure_is_from": "the Materials Project"}, {"formula": "SiO2", "space_group": "P3_221", "share_of_atoms": 0.3, "formation_energy_eV_per_atom": -3.12, "structure_is_from": "the Materials Project"}, {"formula": "Cr2O3", "space_group": "R-3c", "share_of_atoms": 0.25, "formation_energy_eV_per_atom": -2.375, "structure_is_from": "the Materials Project"}], "energy_above_that_mixture_meV_per_atom": -37}, "measured": ["Measured at an unlisted temperature: a = 9.572 Å, b = 8.709 Å, c = 5.268 Å and β = 107.50° (Origlieri et al., American Mineralogist 88, 1025, 2003; COD 9003044). The relaxed volume is 0.4% larger. In the measured cell, the relaxed fractional coordinates put every atom within 0.02 Å of its measured place.", "The measured magnetic order is antiferromagnetic, at 1.5 K, by neutron diffraction, on a powder (Tian et al., Physical Review B, 2019).", "The measured Néel temperature is 3.4 K, by neutron diffraction, on a powder (Tian et al., Physical Review B, 2019).", "The measured direction of the moments is perpendicular to the 8.7 Å axis, at 1.5 K, by neutron diffraction, on a powder (Tian et al., Physical Review B, 2019).", "The measured Weiss temperature is −0.25 K, from the magnetic susceptibility, on a polycrystal (Tian et al., Physical Review B, 2019).", "The measured bulk modulus is 134 GPa, with a fitted pressure derivative of 2.0, by high-pressure x-ray diffraction, on a single crystal (Origlieri et al., American Mineralogist, 2003).", "A real order can be non-collinear, or repeat over a longer distance than any of the few arrangements that are calculated.", "Measured: density 3.592 g/cm³ (cosmochlor (clinopyroxene), X-ray density).", "Measured: density 3.603 g/cm³ (ureyite, from X-ray cell, synthetic, almost pure).", "Measured: volume 10.46 Å³/atom (diffraction).", "Measured: volume 10.47 Å³/atom (diffraction)."], "notes_on_the_results": {"notes": ["Through its 8 O, Na shares edges with 2 Na, 3 Cr and 4 Si, and corners with 4 Si. Through its 6 O, Cr shares edges with 3 Na and 2 Cr, and corners with 6 Si. Through its 4 O, Si shares edges with 2 Na, and corners with 2 Na, 3 Cr and 2 Si (Si–O–Si 140°).", "The relaxed crystal is itself among the listed phases, one from the Materials Project, and the Materials Project or the COD lists a sample in its space group.", "The magnetic order is undecided, since the lowest states are too close to rank with confidence.", "The gap depends on the order: in r²SCAN+U and on the same k-points, another state, with opposed spins and no net moment, has a gap that is 0.12 eV wider.", "Occupations of the d shells' natural orbitals, out of 1 for each spin, with U = 1 eV on Cr: Cr, majority 0.99, 0.98 × 2, 0.28 × 2 and minority 0.22 × 2, 0.09 × 2, 0.08.", "The band gap is indirect, from the zone-boundary point k = (0.5, 0.5, 0) to a point near k = (0.05, 0, −0.45). Both edges of the gap belong to the majority spin. The least direct gap within one spin lies at a point near k = (0.02, 0.01, 0.42). Here k is in the reciprocal axes of the conventional cell."]}, "run_times": {"relaxation_and_ground_state": ["r²SCAN+U single point, 9 runs (20 atoms): from 8 s (45 k-points, spin-polarised) to 18 s (60 k-points, spin-polarised, light settings) on 4 vCPUs (AMD EPYC), summing to 1.8 min.", "r²SCAN+U single point, 13 runs (spin-polarised): from 7 s (40 atoms, 3×3×3 k-mesh, light settings) to 82 s (80 atoms, 60 k-points) on 16 vCPUs (AMD EPYC), summing to 3.9 min.", "r²SCAN+U relaxation (20 atoms, 45 k-points, spin-polarised, 6 steps): 12 s on 16 vCPUs (AMD EPYC).", "r²SCAN+U single point with band energies, 3 runs (20 atoms, 240 k-points, spin-polarised): from 21 s (bands at 48 k-points) to 53 s (bands at 106 k-points) on 16 vCPUs (Intel Xeon), summing to 1.9 min.", "Together these used 1.7 vCPU-hours."]}}